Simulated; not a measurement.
{"formula": "Pd6GaGe", "space_group": "P4/mmm", "property": "electric field gradients and quadrupole couplings", "method": {"name": "r²SCAN", "program": "our DFT code", "known_error": "In our tests on 74 crystals, 83 quadrupole couplings of various elements lay typically 10% from the measured ones, and within 25% four times in five, though small ones can be far off."}, "notes": ["The gradients are for atoms at rest. Vzz is the tensor's principal value of largest size. A coupling is the size of eQVzz/h, for the isotope's tabulated quadrupole moment Q (Stone, IAEA, INDC(NDS)-0833, 2021). A site's number counts its element's sites in the structure's order."], "caution": "Some of these results are doubtful; see the notes after them.", "structure": {"cell": {"a": 3.888, "c": 7.79}, "sites": [["Pd", "1a", 0, 0, 0], ["Pd", "1b", 0, 0, 0.5], ["Pd", "4i", 0, 0.5, 0.2501], ["Ga", "1c", 0.5, 0.5, 0], ["Ge", "1d", 0.5, 0.5, 0.5]], "relaxed_in": "r²SCAN", "starting_structure": "a guess, made by putting other elements into a structure that a learned potential had relaxed, and scaling its cell"}, "values": {"sites": {"Pd1": {"Vzz_1e21_V_per_m2": -5.52, "asymmetry": 0.0, "isotope": "105Pd", "quadrupole_coupling_size_MHz": 88.1, "highest_NQR_line_MHz": 26.4}, "Pd2": {"Vzz_1e21_V_per_m2": -6.77, "asymmetry": 0.0, "isotope": "105Pd", "quadrupole_coupling_size_MHz": 108, "highest_NQR_line_MHz": 32.4}, "Pd3": {"Vzz_1e21_V_per_m2": -6.17, "asymmetry": 0.03, "isotope": "105Pd", "quadrupole_coupling_size_MHz": 98.5, "highest_NQR_line_MHz": 29.5}, "Ga": {"Vzz_1e21_V_per_m2": 0.13, "asymmetry": 0.0, "Vzz_axis": "along c", "isotope": "69Ga", "quadrupole_coupling_size_MHz": 0.532, "highest_NQR_line_MHz": 0.266}, "Ge": {"Vzz_1e21_V_per_m2": 0.12, "asymmetry": 0.0, "isotope": "73Ge", "quadrupole_coupling_size_MHz": 0.547, "highest_NQR_line_MHz": 0.091}}}, "ground_state": {"method": "r²SCAN", "program": "our DFT code", "energy_above_hull_meV_per_atom": 75, "magnetic_order": "none"}, "notes_on_the_results": {"notes": ["At Ga, a coarser mesh of k-points changes the gradient by 7%.", "By Löwdin's projections, Ga's p orbital along the axis of Vzz holds 0.69 electrons, and the two across it 0.69 each on average. These counts move charge from anions to cations, so they compare only between sites with like neighbours, and to about 0.03 electron. In our tests an imbalance of under 0.2 electron followed the gradient poorly.", "The gradient at Pd1, Pd2 and Pd3 is what is left of large parts that cancel. In our repeats of gradients over 0.3 × 10²¹ V/m² that passed our other checks, our DFT code's and VASP's sizes differed by over a quarter at 3 of 36 sites of Pd and 12 of 55 of Pt.", "At Pd1, Pd2, Pd3 and Ge, a coarser mesh of k-points may change the gradient by up to a quarter, or by 0.04 × 10²¹ V/m² where it is small.", "The remaining notes are on the crystal's structure and ground state.", "Another structure of this formula, one built by analogy with a form of Pt₆GaGe, in space group I-42m, lies 61 meV per atom below the crystal."]}, "run_times": {"this_property": ["Our DFT code, r²SCAN single point with electric field gradients (8 atoms, 3,388 k-points): 9 s on 16 vCPUs (AMD EPYC).", "Our DFT code, r²SCAN single point with electric field gradients (8 atoms, 1,536 k-points): 28 s on 4 vCPUs (Intel Xeon).", "Our DFT code, r²SCAN single point (8 atoms, 810 k-points): 45 s on 4 vCPUs (Intel Xeon).", "Together these used 7.3 vCPU-minutes."]}}